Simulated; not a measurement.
{"series": "Knocking Ga, kicked with one shared ligand, off a rearranged form of amorphous InGaZnO₄ with OH, along the normal, after a modification (6 in the cell, or 5.2 per nm²)", "what_changes": "the modifier, and with it the site", "about": "These values are gathered from the members' own records, and the series may have further members that aren't given here. A pair of members is compared in the methods that have both. The methods disagree on it if two put it in opposite orders, each by more than any stated margin, and it's otherwise too close to tell if one is within that margin. Signs are counted likewise. A percentage is null where the mean size is within the margin. Agreement between methods doesn't show that they're right.", "quantities": [{"quantity": "the least kick that takes it off, in eV", "methods_and_checks": ["Molecular dynamics in r²SCAN in VASP, on few k-points, with each threshold found to within 3%. Where surfaces are compared, each has one site, chosen for its few bonds to the host, and beside a foreign atom if any is. It needn't be the easiest site. A group's atoms all get the same velocity, and the threshold for a recoil of just one of them could be quite different. A sample was searched again in other functionals. Three thresholds in r²SCAN were checked against electron-beam damage. A threshold's largest part is the energy to free an atom, which was checked by 24 elements' cohesive energies, without zero-point or spin–orbit terms. In r²SCAN those are a mean of 0.36 eV (6%) off, and the differences between elements 0.51 eV (25%), of which 94% have the right sign. The three thresholds meet the marks that were set beforehand, and those differences miss theirs, of 20%. Neither check has a surface of this sort, so it's unchecked."], "members": [{"member": "OH replaced by Br: GaBr from atom 88, with 5 bonds to In and O", "note": "GaBrO leaves. It probably has to squeeze past another atom. Its own record lists doubts.", "r²SCAN": 16.5}, {"member": "OH replaced by Cl: GaCl from atom 72, with 4 bonds to In and O", "note": "Its own record lists doubts.", "r²SCAN": 15.1}, {"member": "OH replaced by F: GaF from atom 75, with 4 bonds to O and Zn", "note": "The search was stopped unfinished, for want of computing time. A kick of 14.75 eV took the Ga off, as GaFO. One of 11.8 eV didn't."}, {"member": "added HCl: GaCl from atom 98, with 5 bonds to O and Zn", "note": "GaCl₂OZn(OH) leaves. Its own record lists doubts.", "r²SCAN": 10.5}]}, {"quantity": "the frozen removal energy, in eV", "methods_and_checks": ["In VASP, on few k-points. The energy to take the kicked atoms far away with every atom frozen, theirs and the slab's, as single points on the r²SCAN structure. The slab and the free atoms are each neutral, and each the lowest that a few starting spins led to. The other methods start from r²SCAN's electronic states, and only rVV10 has long-range dispersion. Nothing relaxes, so it's more than a desorption energy. It can't be measured."], "members": [{"member": "OH replaced by Br: GaBr from atom 88, with 5 bonds to In and O", "note": "Its own record lists doubts.", "r²SCAN": 9.45, "r²SCAN+rVV10": 9.84, "PBEsol": 9.22, "RPBE": 7.19, "HSE06": 9.52}, {"member": "OH replaced by Cl: GaCl from atom 72, with 4 bonds to In and O", "note": "Its own record lists doubts.", "r²SCAN": 8.63, "r²SCAN+rVV10": 9.02, "PBEsol": 8.43, "RPBE": 6.72, "HSE06": 8.62}, {"member": "OH replaced by F: GaF from atom 75, with 4 bonds to O and Zn", "r²SCAN": 8.21, "r²SCAN+rVV10": 8.53, "PBEsol": 8.06, "RPBE": 6.31, "HSE06": 8.09}, {"member": "added HCl: GaCl from atom 98, with 5 bonds to O and Zn", "note": "Its own record lists doubts.", "r²SCAN": 9.36, "r²SCAN+rVV10": 9.74, "PBEsol": 9.06, "RPBE": 7.03, "HSE06": 9.51}], "agreement": {"margin": 0.1, "all methods": {"on_each_member's_sign": {"agree": 4, "disagree": 0}, "on_each_pair's_order": {"agree": 5, "disagree": 0, "too_close_to_tell": 1}}, "r²SCAN+rVV10 against r²SCAN": {"on_each_member's_sign": {"agree": 4, "disagree": 0}, "on_each_pair's_order": {"agree": 5, "disagree": 0, "too_close_to_tell": 1}, "mean_difference": 0.37, "mean_absolute_difference_as_percent_of_the_mean_size": 4.2, "mean_absolute_difference_in_changes_between_members_as_percent_of_their_mean_size": 4.9}, "PBEsol against r²SCAN": {"on_each_member's_sign": {"agree": 4, "disagree": 0}, "on_each_pair's_order": {"agree": 5, "disagree": 0, "too_close_to_tell": 1}, "mean_difference": -0.22, "mean_absolute_difference_as_percent_of_the_mean_size": 2.5, "mean_absolute_difference_in_changes_between_members_as_percent_of_their_mean_size": 10.8}, "RPBE against r²SCAN": {"on_each_member's_sign": {"agree": 4, "disagree": 0}, "on_each_pair's_order": {"agree": 5, "disagree": 0, "too_close_to_tell": 1}, "mean_difference": -2.1, "mean_absolute_difference_as_percent_of_the_mean_size": 23.6, "mean_absolute_difference_in_changes_between_members_as_percent_of_their_mean_size": 36.9}, "HSE06 against r²SCAN": {"on_each_member's_sign": {"agree": 4, "disagree": 0}, "on_each_pair's_order": {"agree": 5, "disagree": 0, "too_close_to_tell": 1}, "mean_difference": 0.0225, "mean_absolute_difference_as_percent_of_the_mean_size": 1.0, "mean_absolute_difference_in_changes_between_members_as_percent_of_their_mean_size": 20.0}}}]}